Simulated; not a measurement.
{"formula": "Ba3Al10TiO20", "space_group": "C2/m", "property": "elastic stiffness", "method": {"name": "r²SCAN, from the stresses under strains of about 1% with the atoms relaxed, at 0 K", "program": "dft", "known_error": "In our tests of r²SCAN on semiconductors and insulators without moments, the bulk modulus was typically 6% from the measured one (167 crystals), and the shear modulus 4%, mostly too high (57)."}, "notes": ["The constants are the independent ones, in Voigt's notation, with x along a and y in the plane of a and b.", "The first three moduli are a polycrystal's, as Hill's means of Reuss's and Voigt's bounds, and they give the sound speeds and the Debye temperature. The hydrostatic bulk modulus is a single crystal's, in the limit of zero pressure. The minimum conductivity is Cahill's estimate of what vibrations alone would carry in the same solid fully disordered, at high temperature, and isn't the crystal's.", "An elastically stable crystal can still have unstable vibrations.", "The remaining notes are on the crystal's structure and ground state.", "In a wide-gap oxide of Ti, V, Nb, Ta, Mo or W, the gap in r²SCAN is typically 0 to 15% below the measured edge of absorption, by our tests."], "values": {"bulk_modulus_GPa": 134, "shear_modulus_GPa": 71.2, "young_modulus_GPa": 181, "poisson_ratio": 0.27, "elastically_stable": true, "elastic_constants_GPa": {"C11": 203, "C12": 84.4, "C13": 83.9, "C22": 227, "C23": 103, "C33": 238, "C44": 90.7, "C55": 81.7, "C66": 58.8, "C15": 5.7, "C25": 12.6, "C35": -11.1, "C46": 4.6}, "density_g_per_cm3": 4.14, "hydrostatic_bulk_modulus_GPa": 133, "bulk_modulus_bounds_GPa": [133, 134], "shear_modulus_bounds_GPa": [69.8, 72.7], "universal_anisotropy_index": 0.22, "bulk_over_shear_modulus": 1.88, "young_moduli_along_x_y_z_GPa": [160, 166, 176], "linear_compressibilities_along_x_y_z_per_TPa": [3.11, 2.33, 2.09], "longitudinal_sound_speed_km_per_s": 7.43, "transverse_sound_speed_km_per_s": 4.15, "mean_sound_speed_km_per_s": 4.62, "debye_temperature_K": 594, "minimum_lattice_thermal_conductivity_W_per_m_K": 1.6}, "structure": {"cell": {"a": 15.604, "b": 11.39, "c": 4.982, "beta": 107.88}, "sites": [["Ba", "2a", 0, 0, 0], ["Ba", "4i", 0.2785, 0, 0.2514], ["Al", "4h", 0, 0.3637, 0.5], ["Al", "8j", 0.1366, 0.2863, 0.1637], ["Al", "8j", 0.1466, 0.1396, 0.6589], ["Ti", "2b", 0, 0.5, 0], ["O", "4i", 0.1061, 0, 0.5339], ["O", "4i", 0.4372, 0, 0.6066], ["O", "8j", 0.071, 0.3769, 0.8875], ["O", "8j", 0.0849, 0.2552, 0.4328], ["O", "8j", 0.1387, 0.1509, 0.0015], ["O", "8j", 0.2392, 0.3563, 0.3111]], "relaxed_in": "r²SCAN", "starting_structure": "a calculated one from the Materials Project"}, "ground_state": {"method": "r²SCAN", "program": "dft", "energy_above_hull_meV_per_atom": 9, "magnetic_order": "none"}, "run_times": {"this_property": ["r²SCAN relaxation in a fixed cell for the elastic constants, 9 runs (34 atoms, 45 k-points): from 47 s to 2.5 min (both of those: 5 steps) on 4 vCPUs, summing to 13 min."]}}